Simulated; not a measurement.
{"formula": "CuC4N10H10Br2", "space_group": "P-1", "property": "electric field gradients and quadrupole couplings", "method": {"name": "r²SCAN+rVV10", "program": "dft", "known_error": "In our tests on 74 crystals, none a known magnet or with a U, 83 quadrupole couplings lay typically 10% from the measured ones, but small ones can be far off, and in four salts with nearly degenerate d orbitals Fe's Mössbauer splittings were mostly 1.6 to 3 times too large."}, "notes": ["The gradients are for atoms at rest. Vzz is the tensor's principal value of largest size. A coupling is the size of eQVzz/h, for the isotope's tabulated quadrupole moment Q (Stone, IAEA, INDC(NDS)-0833, 2021). A site's number counts its element's sites in the structure's order.", "The gradients are those of the magnetic state, whose order, uneven filling of the orbitals or slight distortion can give a site a gradient or an asymmetry that the structure's symmetry forbids. Where it makes a site's atoms differ, the largest is given. An NQR line leaves out the hyperfine field of that order, which would split it.", "Our tests had no ²H, and no ¹⁴N in a molecule. Where water or a CH₃, NH₃ or NH₄ group turns, a measured coupling is an average, and can be far smaller.", "The remaining notes are on the crystal's structure and ground state.", "r²SCAN binds monovalent Cu in halides too weakly against divalent Cu and the metal, by 0.3 to 0.5 eV for each Cu atom in our tests against measurement. So it makes the real CuCl, CuBr and CuI unstable, and halides with less Cu too stable.", "Without a U, the gap in r²SCAN+rVV10 of a compound with moments on an open d shell can be several times too narrow.", "r²SCAN+rVV10 can choose the wrong magnetic order, or give one to a crystal that really has none."], "caution": "Some of these results are doubtful; see the notes after them.", "structure": {"cell": {"a": 5.136, "b": 6.376, "c": 9.022, "alpha": 99.41, "beta": 102.87, "gamma": 90.81}, "sites": [["Cu", "1a", 0, 0, 0], ["C", "2i", 0.3174, 0.7432, 0.53], ["C", "2i", 0.4702, 0.7917, 0.1806], ["N", "2i", 0.1582, 0.8883, 0.299], ["N", "2i", 0.2355, 0.8898, 0.1686], ["N", "2i", 0.3438, 0.7942, 0.3831], ["N", "2i", 0.3868, 0.2327, 0.9308], ["N", "2i", 0.4562, 0.2695, 0.6823], ["H", "2i", 0.2378, 0.5793, 0.5122], ["H", "2i", 0.18, 0.8513, 0.5742], ["H", "2i", 0.2525, 0.3484, 0.918], ["H", "2i", 0.5144, 0.7587, 0.6081], ["H", "2i", 0.4928, 0.7444, 0.9611], ["Br", "2i", 0.0124, 0.6622, 0.8225]], "relaxed_in": "r²SCAN+rVV10", "starting_structure": "a measured one from the Crystallography Open Database"}, "values": {"sites": {"Cu": {"Vzz_1e21_V_per_m2": -8.8, "asymmetry": 0.1, "Vzz_axis": "at 88° to its shortest bond (to N)", "isotope": "63Cu", "quadrupole_coupling_size_MHz": 46.8, "highest_NQR_line_MHz": 23.4}, "C1": {"Vzz_1e21_V_per_m2": 4.41, "asymmetry": 0.09}, "C2": {"Vzz_1e21_V_per_m2": 1.22, "asymmetry": 0.92}, "N1": {"Vzz_1e21_V_per_m2": -8.46, "asymmetry": 0.71, "isotope": "14N", "quadrupole_coupling_size_MHz": 4.18, "highest_NQR_line_MHz": 3.87}, "N2": {"Vzz_1e21_V_per_m2": 6.21, "asymmetry": 0.34, "isotope": "14N", "quadrupole_coupling_size_MHz": 3.07, "highest_NQR_line_MHz": 2.56}, "N3": {"Vzz_1e21_V_per_m2": -5.09, "asymmetry": 0.91, "isotope": "14N", "quadrupole_coupling_size_MHz": 2.51, "highest_NQR_line_MHz": 2.45}, "N4": {"Vzz_1e21_V_per_m2": -7.87, "asymmetry": 0.43, "isotope": "14N", "quadrupole_coupling_size_MHz": 3.89, "highest_NQR_line_MHz": 3.34}, "N5": {"Vzz_1e21_V_per_m2": 7.9, "asymmetry": 0.96, "isotope": "14N", "quadrupole_coupling_size_MHz": 3.9, "highest_NQR_line_MHz": 3.87}, "H1": {"Vzz_1e21_V_per_m2": 2.71, "asymmetry": 0.07, "isotope": "2H", "quadrupole_coupling_size_MHz": 0.187, "highest_NQR_line_MHz": 0.144}, "H2": {"Vzz_1e21_V_per_m2": 2.71, "asymmetry": 0.08, "isotope": "2H", "quadrupole_coupling_size_MHz": 0.187, "highest_NQR_line_MHz": 0.144}, "H3": {"Vzz_1e21_V_per_m2": 3.3, "asymmetry": 0.14, "isotope": "2H", "quadrupole_coupling_size_MHz": 0.228, "highest_NQR_line_MHz": 0.179}, "H4": {"Vzz_1e21_V_per_m2": 2.69, "asymmetry": 0.07, "isotope": "2H", "quadrupole_coupling_size_MHz": 0.186, "highest_NQR_line_MHz": 0.143}, "H5": {"Vzz_1e21_V_per_m2": 3.36, "asymmetry": 0.15, "isotope": "2H", "quadrupole_coupling_size_MHz": 0.232, "highest_NQR_line_MHz": 0.183}, "Br": {"Vzz_1e21_V_per_m2": 25.9, "asymmetry": 0.23, "isotope": "79Br", "quadrupole_coupling_size_MHz": 193, "highest_NQR_line_MHz": 97.3}}}, "ground_state": {"method": "r²SCAN+rVV10", "program": "dft", "energy_above_hull_meV_per_atom": 252, "magnetic_order": "ferromagnetic", "kind_of_order_is_decided_in_this_method": false}, "notes_on_the_results": {"notes": ["By Löwdin's projections, Cu's d orbitals hold 9.40 electrons, and dxy + dx²−y² − (dxz + dyz)/2 − dz² is −0.50, with z along the axis of Vzz. These counts move charge from anions to cations, so they compare only between sites with like neighbours, and to about 0.03 electron. A positive imbalance makes Vzz more positive, but uneven p orbitals, which aren't counted, often outweigh it.", "Where the asymmetry is near 1, Vzz's sign and axis say little.", "The remaining notes are on the crystal's structure and ground state.", "The magnetic order is undecided, since the lowest states are too close to rank with confidence.", "The gap depends on the order: in r²SCAN+rVV10 and on the same k-points, another state, with opposed spins and no net moment, has a gap that is 0.08 eV wider."]}, "run_times": {"this_property": ["r²SCAN+rVV10 single point with electric field gradients (27 atoms, 162 k-points, spin-polarised): 36 s on 16 vCPUs (Intel Xeon).", "r²SCAN+rVV10 single point (27 atoms, 162 k-points, spin-polarised): 26 s on 16 vCPUs (AMD EPYC).", "Together these used 17 vCPU-minutes."]}}